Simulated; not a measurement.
{"material": "amorphous SiO₂/largely crystalline HfO₂ with an oxide layer of 75% Ca and 25% In", "family": "dipole layers between amorphous silica and largely crystalline hafnia", "design": {"dopant": "In", "codopant": "Ca", "share": 75}, "added_cations_1e14_per_cm2": {"Ca": 5.44, "In": 1.81}, "method": "Learned potentials made this structure. NEP89 quenched the two films, and PET-MAD relaxed them, and then, with every mass set to 25 u, melted the middle of the stack at 5000 K, held it at 3200 K for 4.5 ps, cooled it to 1400 K in 9 ps and then to 100 K, and relaxed it. r²SCAN at 500 eV (PAW, Γ point, dipole correction) then relaxed it for up to 12 steps, towards 0.12 eV/Å. Atoms tagged 0 stayed where the potentials put them, and those tagged 2 moved as one body. The undoped stacks' and crystalline oxides' values were calculated beforehand in the DFT code, with the same PAW files. A threshold shift is the vacuum step of a blank, which is the same stack with a layer of HfO₂, less this stack's.", "check_against_measurements": "This method missed its check: for six elements, differences between mean shifts were 0.32 V off, where 0.25 was allowed and predicting no change gives 0.44. That supports a large change's direction, and not its size. The other quantities are unchecked. No measured shift was compared for Ca. No measured shift was compared for In.", "limits": "There is no silicon channel, gate metal or fixed charge, and the layer was put at the interface by hand. The potentials have no explicit long-range electrostatics. PET-MAD's energies favour large dipoles more than r²SCAN's do, so it probably exaggerates differences between layers. The slab's free faces can set its gap. The melt's height is fixed by an assumed volume for each oxide, which the added thickness mostly repeats.", "note": "This is one small glass. Its step scatters from glass to glass by 0.6 to 1.2 V, depending on the layer, so only the mean of many is a prediction. A state's shares are as the DFT code divides it among the atoms, and another division would give other shares.", "zero_of_the_shifts": "The blank only adds HfO₂ to HfO₂, which should shift nothing, yet its vacuum step lies 0.26 ± 0.05 V from that of the stack with no layer, for an unknown cause. So the zero of these shifts is unsure by about that much, and those from the blank were mostly more negative than the measured ones.", "threshold_shift_of_all_cells_V": {"mean": -0.703, "standard_error": 0.071, "cells": 127, "mean_from_the_stack_with_no_layer": -0.442}, "r2SCAN": {"vacuum_step_hafnia_less_silica_eV": 0.03, "slab_gap_eV": 2.602, "highest_filled_state_shares": {"O": 0.95, "Si": 0.0, "Hf": 0.05, "Ca": 0.0, "In": 0.0}, "lowest_empty_state_shares": {"O": 0.52, "Si": 0.06, "Hf": 0.0, "Ca": 0.03, "In": 0.39}, "threshold_shift_V": -1.656, "largest_force_left_eV_per_angstrom": 0.119, "dopants": {"Ca": {"effective_coordination_number": 4.97, "oxygen_bond_angstrom": 2.343, "share_of_its_oxygens_on_Si": 0.64, "share_of_its_oxygens_on_Hf": 0.48}, "In": {"effective_coordination_number": 3.97, "oxygen_bond_angstrom": 2.094, "share_of_its_oxygens_on_Si": 0.88, "share_of_its_oxygens_on_Hf": 0.12}}, "Si_O_Si_bridges": 41, "oxygens_on_one_Si": 14, "O_O_bonds": 0}, "structure_from_the_learned_potentials": {"cell_angstrom": [10.5, 10.5, 29.0], "elements": "O Si O O O O O O O O O O O Si Si Si O O Si Si O O O O Si Si O Si Si O Si O Si O O O O Si O Si Si O O O Si O O O O O Si O O O O O O O Si O Si O Si O O Si Si Si Si O O O O Hf O O O Hf O O O Hf O O Hf O O Hf Hf O O Hf O O O O Hf O O O O Hf Hf O Hf O Hf Hf O Hf O O O Hf O O Hf O O Hf O O O Hf Hf O Hf O O O O Hf Hf O O Hf O O O O O Hf O O Ca O O In O In Ca Ca Ca O O Ca O O Ca O O", "tags": "10011000111011110011001000001110011011000111110101101001111000011100110012112122211122112221111112212122222121121222112122112111221221122111222111111111111111111", "positions_angstrom": [[5.43, 7.085, 14.313], [8.002, 7.991, 6.197], [7.133, 3.147, 7.568], [7.884, 6.577, 9.704], [10.1, 7.789, 13.186], [8.863, 3.274, 5.66], [6.727, 7.056, 5.81], [1.797, 2.548, 8.647], [7.866, 6.455, 13.833], [8.731, 0.436, 14.279], [2.669, 5.725, 11.151], [3.029, 1.208, 6.733], [8.363, 10.491, 11.081], [6.933, 7.61, 14.558], [9.959, 3.796, 12.06], [3.905, 4.165, 15.18], [7.755, 9.486, 5.536], [6.931, 1.698, 5.311], [7.173, 0.115, 13.977], [1.804, 2.464, 13.673], [6.109, 5.636, 7.943], [7.339, 0.576, 7.672], [10.289, 3.253, 10.516], [2.779, 5.827, 8.549], [5.842, 5.8, 6.356], [6.678, 1.872, 8.438], [9.803, 2.257, 8.116], [6.895, 0.259, 6.113], [4.783, 9.02, 9.585], [2.786, 7.264, 13.85], [9.484, 6.339, 13.463], [10.271, 7.116, 8.328], [10.006, 3.238, 6.798], [0.416, 9.89, 12.056], [6.601, 0.919, 12.592], [5.298, 10.439, 6.115], [5.097, 5.828, 10.208], [6.853, 0.533, 11.042], [10.113, 4.796, 7.243], [2.876, 5.554, 6.949], [8.895, 7.682, 8.987], [6.904, 1.833, 10.038], [0.936, 3.516, 12.741], [5.609, 10.036, 10.565], [3.943, 7.222, 14.959], [9.781, 5.44, 12.085], [8.03, 8.326, 7.782], [2.38, 3.73, 14.671], [1.516, 6.285, 6.364], [3.073, 2.192, 12.689], [9.91, 10.079, 10.811], [4.183, 9.732, 8.281], [7.027, 9.022, 13.753], [0.881, 2.665, 6.148], [4.234, 6.1, 6.226], [9.618, 8.661, 10.053], [1.009, 1.32, 14.418], [3.57, 8.001, 10.175], [3.54, 6.333, 9.928], [3.01, 3.944, 6.756], [10.464, 6.344, 6.904], [6.355, 4.455, 5.541], [4.367, 0.51, 7.319], [8.823, 3.127, 12.951], [0.19, 0.675, 9.883], [6.316, 6.464, 9.284], [2.219, 2.569, 7.067], [7.271, 3.165, 5.955], [0.313, 2.207, 9.377], [5.86, 7.978, 9.049], [9.401, 7.14, 5.898], [5.075, 1.674, 8.221], [7.385, 9.834, 19.748], [9.192, 10.047, 23.261], [4.339, 3.11, 16.278], [10.476, 3.94, 16.668], [5.691, 8.583, 21.867], [5.553, 5.896, 19.575], [2.191, 0.806, 21.681], [2.192, 3.332, 21.869], [7.442, 0.84, 23.636], [7.327, 8.447, 18.109], [0.506, 7.23, 20.066], [3.964, 9.888, 19.737], [7.44, 7.465, 22.157], [3.94, 6.091, 23.628], [5.583, 7.13, 18.057], [0.593, 3.177, 18.347], [2.192, 10.048, 23.262], [3.943, 8.899, 23.688], [9.19, 0.801, 21.678], [5.7, 0.476, 19.585], [7.437, 1.93, 19.948], [2.302, 4.458, 17.978], [10.145, 5.636, 14.721], [7.467, 7.048, 19.875], [7.381, 2.965, 18.006], [3.942, 0.841, 23.632], [2.192, 8.581, 21.87], [0.444, 8.94, 15.9], [5.692, 6.057, 21.676], [2.149, 5.885, 19.536], [3.941, 2.216, 22.162], [9.191, 3.326, 21.872], [5.692, 4.8, 23.258], [7.438, 3.651, 23.687], [3.94, 7.467, 22.159], [9.353, 6.028, 19.579], [7.44, 8.899, 23.684], [3.871, 8.425, 18.175], [7.62, 3.399, 16.051], [0.443, 3.648, 23.687], [3.868, 4.724, 19.881], [5.692, 10.05, 23.261], [9.193, 8.578, 21.869], [0.439, 6.089, 23.637], [9.161, 0.508, 19.482], [2.252, 1.943, 18.081], [9.195, 6.05, 21.676], [2.197, 0.51, 19.526], [2.186, 6.055, 21.678], [3.942, 3.65, 23.687], [5.824, 4.287, 18.415], [0.444, 8.667, 17.817], [0.441, 7.461, 22.162], [2.332, 9.763, 17.857], [3.981, 3.255, 18.433], [4.783, 4.201, 13.788], [0.442, 8.898, 23.689], [7.441, 6.092, 23.628], [9.257, 1.891, 17.949], [2.191, 4.799, 23.26], [7.44, 2.213, 22.162], [8.404, 4.575, 18.612], [3.873, 7.222, 19.967], [0.442, 2.213, 22.161], [5.691, 3.333, 21.867], [0.433, 9.942, 19.511], [3.965, 1.953, 20.04], [0.42, 1.9, 20.04], [5.694, 0.807, 21.68], [9.192, 4.798, 23.261], [0.439, 0.838, 23.633], [0.432, 4.694, 19.681], [6.753, 3.019, 13.977], [7.416, 7.731, 16.096], [9.02, 9.601, 17.9], [10.421, 9.735, 14.13], [6.257, 0.869, 15.034], [3.287, 4.211, 12.322], [1.552, 7.723, 12.102], [8.606, 5.493, 16.345], [1.384, 5.649, 16.09], [3.94, 8.395, 16.064], [2.082, 7.17, 17.927], [4.554, 0.569, 16.301], [5.666, 9.648, 17.838], [3.728, 5.704, 15.714], [9.574, 2.338, 15.384], [5.595, 1.753, 18.014], [9.531, 7.03, 17.848]]}, "structure_after_r2SCAN": {"cell_angstrom": [10.5, 10.5, 29.0], "elements": "O Si O O O O O O O O O O O Si Si Si O O Si Si O O O O Si Si O Si Si O Si O Si O O O O Si O Si Si O O O Si O O O O O Si O O O O O O O Si O Si O Si O O Si Si Si Si O O O O Hf O O O Hf O O O Hf O O Hf O O Hf Hf O O Hf O O O O Hf O O O O Hf Hf O Hf O Hf Hf O Hf O O O Hf O O Hf O O Hf O O O Hf Hf O Hf O O O O Hf Hf O O Hf O O O O O Hf O O Ca O O In O In Ca Ca Ca O O Ca O O Ca O O", "tags": "10011000111011110011001000001110011011000111110101101001111000011100110012112122211122112221111112212122222121121222112122112111221221122111222111111111111111111", "positions_angstrom": [[5.179, 6.984, 14.1], [8.002, 7.991, 6.197], [7.133, 3.147, 7.568], [7.872, 6.59, 9.701], [9.847, 7.753, 12.98], [8.863, 3.274, 5.66], [6.727, 7.056, 5.81], [1.797, 2.548, 8.647], [7.598, 6.399, 13.54], [8.524, 0.265, 14.242], [2.582, 5.756, 11.098], [3.029, 1.208, 6.733], [8.364, 10.514, 11.033], [6.686, 7.509, 14.34], [9.746, 3.74, 11.996], [3.733, 4.079, 15.11], [7.755, 9.486, 5.536], [6.931, 1.698, 5.311], [6.97, -0.001, 13.899], [1.57, 2.427, 13.634], [6.109, 5.636, 7.943], [7.339, 0.576, 7.672], [10.253, 3.196, 10.498], [2.779, 5.827, 8.549], [5.842, 5.8, 6.356], [6.678, 1.872, 8.438], [9.803, 2.257, 8.116], [6.895, 0.259, 6.113], [4.78, 9.007, 9.572], [2.517, 6.94, 13.782], [9.227, 6.301, 13.267], [10.271, 7.116, 8.328], [10.006, 3.238, 6.798], [0.375, 9.872, 12.052], [6.513, 0.88, 12.524], [5.298, 10.439, 6.115], [5.081, 5.833, 10.21], [6.852, 0.535, 10.996], [10.113, 4.796, 7.243], [2.876, 5.554, 6.949], [8.895, 7.682, 8.987], [6.902, 1.861, 10.028], [0.656, 3.529, 12.814], [5.632, 10.032, 10.499], [3.734, 7.063, 14.839], [9.552, 5.373, 11.92], [8.03, 8.326, 7.782], [2.199, 3.669, 14.625], [1.516, 6.285, 6.364], [2.78, 2.194, 12.566], [9.906, 10.081, 10.79], [4.183, 9.732, 8.281], [6.758, 8.939, 13.558], [0.881, 2.665, 6.148], [4.234, 6.1, 6.226], [9.62, 8.662, 10.036], [0.817, 1.243, 14.365], [3.568, 8.004, 10.16], [3.528, 6.341, 9.931], [3.01, 3.944, 6.756], [10.464, 6.344, 6.904], [6.355, 4.455, 5.541], [4.367, 0.51, 7.319], [8.562, 3.041, 12.789], [0.216, 0.641, 9.849], [6.302, 6.461, 9.291], [2.219, 2.569, 7.067], [7.271, 3.165, 5.955], [0.316, 2.181, 9.371], [5.836, 7.963, 9.004], [9.401, 7.14, 5.898], [5.075, 1.674, 8.221], [7.191, 9.66, 19.53], [8.995, 9.863, 23.041], [4.186, 2.966, 16.128], [10.268, 3.828, 16.454], [5.494, 8.4, 21.648], [5.355, 5.74, 19.365], [1.994, 0.623, 21.461], [1.995, 3.148, 21.649], [7.245, 0.657, 23.417], [7.122, 8.293, 17.914], [0.306, 7.072, 19.825], [3.762, 9.709, 19.542], [7.244, 7.281, 21.937], [3.743, 5.907, 23.409], [5.385, 6.965, 17.836], [0.401, 3.027, 18.12], [1.995, 9.865, 23.042], [3.746, 8.715, 23.469], [8.993, 0.617, 21.458], [5.496, 0.298, 19.382], [7.248, 1.751, 19.724], [2.104, 4.294, 17.765], [9.863, 5.614, 14.543], [7.269, 6.88, 19.645], [7.164, 2.795, 17.827], [3.745, 0.657, 23.412], [1.995, 8.398, 21.65], [0.319, 8.686, 15.739], [5.495, 5.874, 21.456], [1.955, 5.707, 19.322], [3.744, 2.032, 21.942], [8.994, 3.143, 21.653], [5.495, 4.616, 23.038], [7.242, 3.467, 23.468], [3.743, 7.284, 21.939], [9.157, 5.847, 19.366], [7.244, 8.715, 23.464], [3.671, 8.263, 17.993], [7.397, 3.265, 15.875], [0.246, 3.464, 23.468], [3.671, 4.557, 19.676], [5.496, 9.866, 23.041], [8.996, 8.394, 21.65], [0.242, 5.905, 23.418], [8.966, 0.343, 19.262], [2.064, 1.776, 17.852], [8.998, 5.867, 21.457], [1.998, 0.356, 19.318], [1.989, 5.872, 21.459], [3.745, 3.466, 23.467], [5.636, 4.116, 18.245], [0.255, 8.476, 17.68], [0.244, 7.278, 21.943], [2.133, 9.604, 17.671], [3.783, 3.092, 18.25], [4.579, 4.136, 13.7], [0.245, 8.714, 23.469], [7.244, 5.908, 23.409], [9.06, 1.723, 17.712], [1.994, 4.616, 23.041], [7.243, 2.03, 21.943], [8.208, 4.396, 18.409], [3.678, 7.047, 19.748], [0.245, 2.029, 21.942], [5.494, 3.149, 21.647], [0.234, 9.779, 19.326], [3.757, 1.772, 19.828], [0.223, 1.74, 19.801], [5.497, 0.623, 21.46], [8.995, 4.615, 23.041], [0.242, 0.655, 23.413], [0.237, 4.527, 19.461], [6.503, 2.909, 13.857], [7.194, 7.596, 15.867], [8.836, 9.418, 17.698], [10.243, 9.621, 14.074], [6.005, 0.735, 14.916], [3.014, 4.238, 12.331], [1.375, 7.653, 12.042], [8.371, 5.351, 16.169], [1.141, 5.569, 15.884], [3.724, 8.308, 15.857], [1.898, 7.005, 17.722], [4.27, 0.39, 16.151], [5.458, 9.486, 17.644], [3.605, 5.599, 15.685], [9.335, 2.195, 15.277], [5.386, 1.583, 17.823], [9.353, 6.83, 17.627]]}, "run_times": ["melt and quench of 2 cells with the learned potential PET-MAD, 64 runs (161 atoms): 2,178 to 7,550 s each on 4 vCPUs (AMD EPYC, Intel Xeon).", "r²SCAN relaxation, 127 runs (161 atoms): 115 to 838 s each on 16 vCPUs (AMD EPYC, Intel Xeon).", "HSE06 single point, 4 runs (161 atoms): 594 to 730 s each on 16 vCPUs (AMD EPYC)."]}